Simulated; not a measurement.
{"title": "A matched pair for the selective deposition of HfO₂: HfCp(NMe₂)₃, with MeSO₃H as the inhibitor, on Cu(111) and on SiO₂", "precursor": "HfCp(NMe₂)₃ [(cyclopentadienyl)tris(dimethylamido)hafnium]", "inhibitor": "MeSO₃H [methanesulfonic acid]", "co-reactant": "H₂O [water]", "series": ["Selective deposition: HfCp(NMe₂)₃ [(cyclopentadienyl)tris(dimethylamido)hafnium], after each inhibitor, on two surfaces. The first is bare Cu(111), and the second is amorphous SiO₂ with 4.1 OH per nm²"], "method": "Plane-wave PAW DFT, on periodic slabs. Learned potentials quenched any glass and proposed the poses and paths, and r²SCAN+rVV10 refined the lowest, so it gives the structures, bond lengths and charges. The other functionals' energies are single points on those structures, with hybrids only where the slab has a gap. A lower pose or path may exist, and only a few sorts of first reaction were searched. On a layer those were up to three sorts at what is left of the surface, and one attack on the inhibitor.", "known_errors": "Such calculations failed our test of whether they predict a measured selectivity. A kinetic rule, which we fixed beforehand, turned their energies into a call of growth on one surface, on the other, or with no selectivity. It was right for 22 of 50 published cases (44%), where always saying “no selectivity” is right for 25. Of the 25 selective cases it got 6 and had 3 backwards, and it called 9 of the other 25 selective. Where all the functionals agreed it was right for 19 of 38. On 24 further cases it got 11, as does that same guess. This tests the slabs, the energies and that rule together, and says nothing of any one energy's accuracy. The simpler comparisons of rates that are given here weren't tested themselves, and neither they nor the methods' agreement should be read as a forecast of whether or where a film grows. Each surface is one small, ideal patch, which is taken to stay as it is. A rate is that of the most reactive site that was found, however scarce, so a face with few such sites can seem as reactive as one with many. Steps, grain boundaries, dirt, later reactions, the precursor's decomposition in the gas and the growth of nuclei are left out, so a ratio of first steps' rates isn't a film's selectivity. This method's transition states missed our check against measurements: r²SCAN+rVV10 put 18 of 19, mostly of small molecules on silicon and metals, lower against the gas than experiments do, and was off by 0.38 eV on average (76% of their mean size, or 3.7 decades in a rate at 250 °C), and rev-vdW-DF2 by 0.30 eV (59%). A second check judged r²SCAN+rVV10's mean errors by pass marks that we fixed beforehand. Its measurements are mostly of small molecules, and its desorptions mostly of weakly bound ones, near 200 K. The 55 free-energy barriers to desorption from metals were 22% off, mostly too high, which passes, but is no better than guessing one value for all (rev-vdW-DF2 was 30% off, mostly too low, and misses). Without Au and Ag r²SCAN+rVV10's error is 32%, which would miss. The 31 on bare oxides and graphite were 18% off, which passes (rev-vdW-DF2 was 29% off, and misses). The 20 prefactors of desorption were 1.5 decades off, mostly too high, which only just passes, but is no better than guessing one value for all. The 16 free-energy barriers to a first reaction on metals were 26% off, mostly too low, which misses (rev-vdW-DF2 was 26% off, mostly too low, and misses). The 14 free-energy barriers to a layer's decomposition on metals were 51% off, mostly too high, which misses, and is no better than guessing one value for all (rev-vdW-DF2 was 50% off, and misses). The worst was four times too high, in a perfect layer that left its fragments no free site, and 3 more layers gave no value. The 10 chances that a precursor reacts at a collision were 4.2 decades off, too high in 8, which misses, and is no better than guessing one value for all (rev-vdW-DF2 was 4.0 decades off, too high in 8, and misses). About half of those references are our estimates from the dose that saturates a face, whereas the calculation is for its best site. The 12 chances that H₂ or CH₄ reacts at a collision with a metal were 1.6 decades off, too high in 12, which passes (rev-vdW-DF2 was 1.0 decades off, too high in 10, and passes). The 43 full layers' densities were 27% off, which misses. On metals the outcome was right for 42 of 43 molecules that react on heating, and 18 of 27 that leave whole, which misses. Another 5 of its slowest cases hadn't ended. No rate was checked for a precursor of Mo, Ru or Hf, on a native oxide, or for any precursor on a layer. The SiO₂ slab isn't in its lowest form. The values here count from the slab as it was prepared, unless they say otherwise.", "definitions": "Energies are electronic ones, in eV, with no zero-point term. A binding energy, a top and a reaction energy count from the surface and the molecule apart, and are negative where they lie lower. A reaction's top is its highest saddle, or what stands in for one, and its products may lie higher still. Its barrier is that top above the whole molecule's bound state, as it's given. No barrier was searched between that state and the gas or a path's start, so the desorption barrier is taken as the binding's size. A reaction's values are those of the site where its path was followed, and its product may lie lower at another. A table of the fastest reaction's rates takes each method's own fastest at each temperature. But on a layer each reaction's way in from the gas was followed too, and gives the top where it's the harder step. A layer's loss counts from the intact layer, with any co-reactant apart. It's that of one of the better-held molecules, so a weaker one may go sooner, and the last ones later. A method that has no value for it is given r²SCAN+rVV10's in the fates. Those and the uptakes are a freshly dosed layer's, before any co-reactant. A star marks what is bound to the surface, and ·H a molecule or ligand that has taken up a hydrogen.", "rates": {"about": "Rates are by transition-state theory, from each named method's energies on r²SCAN+rVV10's structures, with a value for each temperature. The spread is the range of the methods' logarithms. rev-vdW-DF2 and optB88-vdW are close kin, so their agreement shows little. Gases are ideal, with their translation, rigid rotation, symmetry number and spin. Calculated vibrations are r²SCAN+rVV10's harmonic ones, of the whole molecule and of the surface's light atoms that it engages. A small imaginary one counts as real, and any under 50 cm⁻¹ is raised to that. Estimated vibrations come from a rule of ours, which turns a gas's rigid motions into soft vibrations and is fitted to calculated ones, so their prefactors are only typical ones. On 919 calculated states, most of them outside that fit, it misses the free energy's thermal part by 12% on average (about 13-fold in a rate at 280 °C), and by far more with bulky ligands, so it's shifted to match a like calculated state where there is one. For a bulky precursor that is bonded or reacting on an insulator's layer, that shift instead comes from fits of ours to how tightly its structure is held, made on about 4,000 calculated states. With each face left out in turn, they miss those states' thermal part by 5% on average (about threefold in a rate at 250 °C). They're less sure in the most crowded states, and at a top that is no saddle. On a conductor's layer the same fits are used, and are less sure, since they were made on insulators. They're corrected there by half of their mean miss on the clean face, for that precursor or else for others. Every site is taken to cover 0.2 nm², to match the calculated one, to ignore its neighbours and to trap each molecule that strikes it while it's empty. Desorption follows from that by detailed balance. “At once” marks a constant over kT/h, about 10¹³ s⁻¹, where this theory fails and no spread is given. A reaction's rate is how fast an unreacted site is converted for good, if that were its only reaction. A product can fall back until its by-product leaves, or until a further step uses it up, which is assumed to take a second. Only the time that a site spends unreacted is counted, so a rate can exceed that step's. A layer's group that leaves as a molecule counts as lost only once it's in the gas. An H atom that splits off an arriving molecule on a metal is assumed not to return. The rate includes the wait for a molecule, so it can't exceed the collisions, and methods that all reach that limit may still differ on the barrier. Tunnelling, other conformers and a weakly bound molecule's free gliding are left out, so the spread isn't the whole error. These are single steps on an ideal face, and not rates of growth.", "celsius": [150, 250, 350], "pressures_Pa": {"precursor": 10, "inhibitor": 100, "co-reactant": 100}}, "surfaces": {"Cu(111)": {"is": "bare Cu(111)", "work_function_eV": {"r²SCAN+rVV10": 4.93}}, "SiO₂": {"is": "amorphous SiO₂ with 4.1 OH per nm²", "note": "This is one patch of 1.5 nm² of one glass, whose sites differ from each other and from other patches'. It has strained small rings, and hollows about 5 Å deep.", "slab's_band_edges_from_the_vacuum_eV": {"r²SCAN+rVV10": {"highest_filled": -8.15, "lowest_empty": -1.93}, "HSE06-D3(BJ)": {"highest_filled": -9.09, "lowest_empty": -1.75}}}}, "precursor_on_the_clean_surfaces": {"Cu(111)": {"cell": "0.88 nm², 64 atoms before the gas, 4×4 k-points and 510 eV", "doubts": ["Some of these results are doubtful; see the notes after them."], "whole_molecule": {"held_by": "3 bonds between its N and the face's Cu and 3 bonds between its Hf and the face's Cu", "shortest_distances_Å": {"its N to the face's Cu": 2.24, "its Hf to the face's Cu": 3.09}, "its_most_stretched_bond": "Hf–N, by 4%", "bader_charge_of_the_bound_molecule_e": 0.0, "binding_energy_eV": {"r²SCAN+rVV10": -1.37, "rev-vdW-DF2": -0.8, "optB88-vdW": -1.01, "spread": "0.57 eV (42%)"}, "vibrations": "calculated", "desorption": {"log10_prefactor_per_second_at_250_C": 21.4, "log10_rate_constant_per_second": {"r²SCAN+rVV10": [5.9, 8.9, 10.8], "rev-vdW-DF2": [12.6, "at once", "at once"], "optB88-vdW": [10.1, 12.3, "at once"], "spread": [6.7, null, null]}}}, "fastest_reaction_by_r²SCAN+rVV10_at_250_C": {"equation": "HfCp(NMe₂)₃ → C₁₁H₂₂HfN₃* + H*, by C–H scission", "doubts": ["Some of these results are doubtful; see the notes after them."], "sort": "scission of one of its C–H bonds", "lengths_at_its_top_Å": {"C–H, parting": 1.83}, "bader_charge_of_the_gas's_atoms_at_its_end_e": 0.03, "barrier_eV": {"r²SCAN+rVV10": 0.72, "rev-vdW-DF2": 0.46, "optB88-vdW": 0.47, "spread": "0.26 eV (36%)"}, "reaction_energy_eV": {"r²SCAN+rVV10": -0.87, "rev-vdW-DF2": -0.5, "optB88-vdW": -0.7, "spread": "0.37 eV (43%)"}, "vibrations": "calculated", "log10_prefactor_per_second_at_250_C": 15.0, "notes_on_the_results": {"doubts": ["By r²SCAN+rVV10 at 250 °C its H could return within a second, so its rate holds only if that H is carried off."]}}, "log10_rate_of_the_fastest_reaction_per_site_per_second": {"r²SCAN+rVV10": [4.1, 3.9, 3.3], "rev-vdW-DF2": [2.5, 1.6, 0.9], "optB88-vdW": [4.0, 3.3, 2.5], "spread": [1.6, 2.3, 2.4]}, "other_reactions": [{"equation": "HfCp(NMe₂)₃ → Hf(C₅H₅)(NMe₂)₂* + NMe₂*", "doubts": ["Some of these results are doubtful; see the notes after them."], "r²SCAN+rVV10": {"reaction_energy_eV": -1.3}, "notes_on_the_results": {"doubts": ["At 250 °C its product mostly falls back.", "On its path the molecule comes near its periodic image, so the values include that contact."]}}, {"equation": "HfCp(NMe₂)₃ → Hf(NMe₂)₃* + C₅H₅*", "doubts": ["Some of these results are doubtful; see the notes after them."], "r²SCAN+rVV10": {"reaction_energy_eV": -1.75}, "notes_on_the_results": {"doubts": ["Another proposed path, which might be lower, came to nothing in DFT.", "On its path the molecule comes near its periodic image, so the values include that contact.", "Its reaction energy is that of a lower form of the product, to which no way was calculated."]}}], "notes_on_the_results": {"doubts": ["The bound molecule comes within 2.3 Å of its periodic image, so its energy includes that contact."]}}, "SiO₂": {"cell": "1.45 nm², 101 atoms before the gas, 1×1 k-points and 540 eV", "doubts": ["Some of these results are doubtful; see the notes after them."], "whole_molecule": {"held_by": "1 hydrogen bond between its N and the face's H", "shortest_distances_Å": {"its N to the face's H": 1.6}, "its_most_stretched_bond": "Hf–N, by 5%", "bader_charge_of_the_bound_molecule_e": 0.15, "binding_energy_eV": {"r²SCAN+rVV10": -1.3, "rev-vdW-DF2": -1.15, "optB88-vdW": -1.51, "HSE06-D3(BJ)": -1.37, "ωB97M-V": -1.32, "spread": "0.36 eV (28%)"}, "vibrations": "calculated", "desorption": {"log10_prefactor_per_second_at_250_C": 20.6, "log10_rate_constant_per_second": {"r²SCAN+rVV10": [6.2, 9.0, 10.9], "rev-vdW-DF2": [8.0, 10.4, 12.0], "optB88-vdW": [3.7, 6.9, 9.1], "HSE06-D3(BJ)": [5.4, 8.3, 10.3], "ωB97M-V": [6.0, 8.8, 10.7], "spread": [4.3, 3.5, 2.9]}}}, "fastest_reaction_by_r²SCAN+rVV10_at_250_C": {"equation": "O–H* + HfCp(NMe₂)₃ → O–Hf(C₅H₅)(NMe₂)₂* + HNMe₂", "sort": "exchange of its NMe₂ with the face's O–H", "lengths_at_its_top_Å": {"O–H, parting": 1.85, "H–N, forming": 1.02, "Hf–O, forming": 2.92}, "barrier_eV": "Its top lies below the bound state that is given.", "reaction_energy_with_the_by_product_in_the_gas_eV": {"r²SCAN+rVV10": -1.74, "rev-vdW-DF2": -1.66, "optB88-vdW": -1.95, "HSE06-D3(BJ)": -1.9, "ωB97M-V": -1.85, "spread": "0.29 eV (17%)"}, "desorption_barrier_of_the_by_product_eV": {"r²SCAN+rVV10": 0.58, "rev-vdW-DF2": 0.46, "optB88-vdW": 0.57, "HSE06-D3(BJ)": 0.44, "ωB97M-V": 0.62, "spread": "0.18 eV (31%)"}, "vibrations": "calculated"}, "log10_rate_of_the_fastest_reaction_per_site_per_second": {"r²SCAN+rVV10": [4.1, 4.1, 4.0], "rev-vdW-DF2": [4.1, 4.1, 4.0], "optB88-vdW": [4.1, 4.1, 4.0], "HSE06-D3(BJ)": [4.1, 4.1, 4.0], "ωB97M-V": [4.1, 4.1, 4.0], "spread": [0.0, 0.0, 0.0]}, "other_reactions": [{"equation": "O–H* + HfCp(NMe₂)₃ → O–Hf(NMe₂)₃* + CpH", "doubts": ["Some of these results are doubtful; see the notes after them."], "r²SCAN+rVV10": {"reaction_energy_with_the_by_product_in_the_gas_eV": -0.67}, "notes_on_the_results": {"doubts": ["Another proposed path, which might be lower, came to nothing in DFT."]}}], "notes_on_the_results": {"doubts": ["One of its paths starts from a minimum at about -1.8 eV in r²SCAN+rVV10, which lies below the bound molecule but wasn't counted as whole. A molecule that settles there is held more firmly, and may face higher barriers, than is given."]}}}, "inhibitor_on_the_clean_surfaces": {"Cu(111)": {"cell": "0.88 nm², 64 atoms before the gas, 4×4 k-points and 540 eV", "whole_molecule": {"held_by": "1 bond between its O and the face's Cu", "shortest_distances_Å": {"its O to the face's Cu": 2.15}, "bader_charge_of_the_bound_molecule_e": -0.08, "binding_energy_eV": {"r²SCAN+rVV10": -0.71, "rev-vdW-DF2": -0.5, "optB88-vdW": -0.59, "spread": "0.21 eV (30%)"}, "vibrations": "calculated", "desorption": {"log10_prefactor_per_second_at_250_C": 16.6, "log10_rate_constant_per_second": {"r²SCAN+rVV10": [8.9, 10.4, 11.4], "rev-vdW-DF2": [11.4, 12.4, 13.1], "optB88-vdW": [10.4, 11.6, 12.4], "spread": [2.5, 2.0, 1.7]}}}, "fastest_reaction_by_r²SCAN+rVV10_at_250_C": {"equation": "MeSO₃H → O₃SMe* + H*, by O–H scission", "doubts": ["Some of these results are doubtful; see the notes after them."], "sort": "scission of its O–H bond", "lengths_at_its_top_Å": {"O–H, parting": 1.3}, "bader_charge_of_the_gas's_atoms_at_its_end_e": -1.02, "barrier_eV": {"r²SCAN+rVV10": 0.34, "rev-vdW-DF2": 0.45, "optB88-vdW": 0.48, "spread": "0.14 eV (41%)"}, "reaction_energy_eV": {"r²SCAN+rVV10": -1.72, "rev-vdW-DF2": -1.12, "optB88-vdW": -1.2, "spread": "0.60 eV (35%)"}, "vibrations": "calculated", "log10_prefactor_per_second_at_250_C": 12.7, "notes_on_the_results": {"doubts": ["By r²SCAN+rVV10 at 250 °C its H could return within a second, so its rate holds only if that H is carried off.", "Its reaction energy is that of a lower form of the product, to which no way was calculated."]}}, "log10_rate_of_the_fastest_reaction_per_site_per_second": {"r²SCAN+rVV10": [5.4, 5.2, 4.9], "rev-vdW-DF2": [3.1, 2.7, 2.5], "optB88-vdW": [3.8, 3.3, 3.0], "spread": [2.3, 2.5, 2.4]}, "other_reactions": [{"equation": "MeSO₃H → CH₃O₃S* + H*, by C–H scission", "doubts": ["Some of these results are doubtful; see the notes after them."], "r²SCAN+rVV10": {"reaction_energy_eV": -0.46}, "notes_on_the_results": {"doubts": ["Its reaction energy is that of a lower form of the product, to which no way was calculated."]}}]}, "SiO₂": {"cell": "1.45 nm², 101 atoms before the gas, 1×1 k-points and 540 eV", "whole_molecule": {"held_by": "1 hydrogen bond between its H and the face's O and 2 hydrogen bonds between its O and the face's H", "shortest_distances_Å": {"its H to the face's O": 1.59, "its O to the face's H": 1.75}, "its_most_stretched_bond": "O–H, by 4%", "bader_charge_of_the_bound_molecule_e": -0.02, "binding_energy_eV": {"r²SCAN+rVV10": -1.24, "rev-vdW-DF2": -1.16, "optB88-vdW": -1.35, "HSE06-D3(BJ)": -1.32, "ωB97M-V": -1.25, "spread": "0.19 eV (15%)"}, "vibrations": "calculated", "desorption": {"log10_prefactor_per_second_at_250_C": 18.2, "log10_rate_constant_per_second": {"r²SCAN+rVV10": [4.4, 7.1, 8.9], "rev-vdW-DF2": [5.4, 7.8, 9.5], "optB88-vdW": [3.1, 6.0, 8.0], "HSE06-D3(BJ)": [3.4, 6.2, 8.1], "ωB97M-V": [4.3, 7.0, 8.8], "spread": [2.3, 1.8, 1.5]}}}, "fastest_reaction_by_r²SCAN+rVV10_at_250_C": {"equation": "OH* + MeSO₃H → O₃SMe* + H₂O", "sort": "condensation of its O–H with the face's O–H group", "lengths_at_its_top_Å": {"O–H, parting": 1.3, "Si–O, parting": 1.74, "H–O, forming": 1.12, "Si–O, forming": 2.12}, "barrier_eV": {"r²SCAN+rVV10": 0.64, "rev-vdW-DF2": 0.7, "optB88-vdW": 0.77, "HSE06-D3(BJ)": 0.75, "ωB97M-V": 0.72, "spread": "0.13 eV (20%)"}, "reaction_energy_with_the_by_product_in_the_gas_eV": {"r²SCAN+rVV10": -0.4, "rev-vdW-DF2": -0.35, "optB88-vdW": -0.44, "HSE06-D3(BJ)": -0.45, "ωB97M-V": -0.42, "spread": "0.10 eV (25%)"}, "desorption_barrier_of_the_by_product_eV": {"r²SCAN+rVV10": 0.44, "rev-vdW-DF2": 0.35, "optB88-vdW": 0.39, "HSE06-D3(BJ)": 0.37, "ωB97M-V": 0.43, "spread": "0.09 eV (20%)"}, "vibrations": "calculated", "log10_prefactor_per_second_at_250_C": 11.0}, "log10_rate_of_the_fastest_reaction_per_site_per_second": {"r²SCAN+rVV10": [4.2, 3.8, 2.9], "rev-vdW-DF2": [3.2, 2.5, 1.7], "optB88-vdW": [2.6, 3.5, 2.7], "HSE06-D3(BJ)": [2.9, 3.5, 2.7], "ωB97M-V": [3.2, 3.1, 2.3], "spread": [1.6, 1.3, 1.2]}, "other_reactions": [{"equation": "MeSO₃H → O₃SMe* + H*, by O–H scission, opening one of the face's Si–O bonds", "r²SCAN+rVV10": {"reaction_energy_eV": -1.16}, "notes_on_the_results": {"doubts": ["At 250 °C its product mostly falls back.", "A path with a saddle 0.14 eV lower was passed over, for its poorer product or its other stages."]}}]}}, "inhibitor_layers": {"Cu(111)": {"form": "a layer of CH₃SO₃ from MeSO₃H, held by O–Cu bonds (MeSO₃H → CH₃SO₃* + ½ H₂)", "molecules_in_the_cell": 8, "molecules_per_nm2": 5.4, "height_Å": 4.7, "bonds_to_the_face": {"O–Cu": {"for_each_molecule": 2.5, "mean_Å": 2.07}}, "share_of_the_face_hidden_from_above": 0.98, "widest_opening_from_above_Å": 0.8, "widest_opening_with_one_missing_Å": 2.4, "energy_of_adding_the_first_eV": {"r²SCAN+rVV10": -1.39, "rev-vdW-DF2": -0.95, "optB88-vdW": -1.07, "spread": "0.44 eV (32%)"}, "loss_by_heat": {"equation": "CH₃O₃S* → CH₃O₂S* + O*", "doubts": ["An acid's layer on a metal may also decompose by C–H scission, which wasn't searched, and so may go far sooner than this.", "Some of these results are doubtful; see the notes after them."], "top_eV": {"r²SCAN+rVV10": 1.83, "rev-vdW-DF2": 1.58, "optB88-vdW": 1.56, "spread": "0.27 eV (15%)"}, "reaction_energy_eV": {"r²SCAN+rVV10": 0.86, "rev-vdW-DF2": 0.8, "optB88-vdW": 0.75, "spread": "0.11 eV (13%)"}, "vibrations": "calculated and estimated", "log10_rate_of_crossing_its_top_per_molecule_per_second": {"r²SCAN+rVV10": [-7.8, -3.8, -1.0], "rev-vdW-DF2": [-4.9, -1.4, 1.0], "optB88-vdW": [-4.7, -1.2, 1.1], "spread": [3.1, 2.6, 2.1]}, "notes_on_the_results": {"doubts": ["By r²SCAN+rVV10 at 250 °C its product mostly falls back, so its rate of crossing is an upper limit on its decomposing by this path.", "In CH₃O₃S* → CH₃O₂S* + O* nothing was followed to the gas. Its products lie where the path ended, which may be far above their lowest places. So the molecule may decompose nearly as fast as it crosses that top."]}}, "loss_by_H₂O": {"equation": "CH₃O₃S* + H₂O → MeSO₃H + OH*", "doubts": ["Some of these results are doubtful; see the notes after them."], "top_eV": {"r²SCAN+rVV10": 0.15, "rev-vdW-DF2": 0.23, "optB88-vdW": 0.19, "spread": "0.08 eV (53%)"}, "vibrations": "calculated", "notes_on_the_results": {"doubts": ["This is of H₂O's binding. The face has rearranged under the bound molecule, in that 1 of its Cu–O bonds parted. The binding includes that, and no barrier to it was searched for.", "The layer is crowded, in that its weakest molecule gains 0.5 eV less than a lone one in r²SCAN+rVV10. Any one molecule's loss can relieve that, so a fast loss may only thin the layer."]}}}, "SiO₂": {"form": "a layer of CH₃SO₃ from MeSO₃H, held by O–Si bonds, in place of some of the face's OH (MeSO₃H + OH* → CH₃SO₃* + H₂O)", "molecules_in_the_cell": 5, "molecules_per_nm2": 3.4, "height_Å": 2.5, "bonds_to_the_face": {"O–Si": {"for_each_molecule": 1.0, "mean_Å": 1.65}}, "hydrogen_bonds": {"the face's O–H to its O": {"for_each_molecule": 0.2, "mean_Å": 1.81}}, "share_of_the_face_hidden_from_above": 0.73, "widest_opening_from_above_Å": 3.4, "widest_opening_with_one_missing_Å": 4.1, "face's_protons_left_in_the_cell": {"O–H": 1}, "energy_of_adding_the_first_eV": {"r²SCAN+rVV10": -0.46, "rev-vdW-DF2": -0.4, "optB88-vdW": -0.51, "HSE06-D3(BJ)": -0.53, "ωB97M-V": -0.5, "spread": "0.13 eV (28%)"}, "loss_by_heat": {"equation": "CH₃O₃S* + H* → MeSO₃H", "doubts": ["Some of these results are doubtful; see the notes after them."], "top_eV": {"r²SCAN+rVV10": 1.07, "rev-vdW-DF2": 0.94, "optB88-vdW": 1.0, "HSE06-D3(BJ)": 1.12, "ωB97M-V": 1.11, "spread": "0.18 eV (17%)"}, "reaction_energy_with_the_by_product_in_the_gas_eV": {"r²SCAN+rVV10": 1.88, "rev-vdW-DF2": 1.63, "optB88-vdW": 1.84, "HSE06-D3(BJ)": 1.91, "ωB97M-V": 1.87, "spread": "0.28 eV (15%)"}, "vibrations": "calculated", "log10_rate_per_molecule_per_second": {"r²SCAN+rVV10": [-3.0, 1.0, 3.7], "rev-vdW-DF2": [-0.1, 3.4, 5.5], "optB88-vdW": [-2.6, 1.4, 4.0], "HSE06-D3(BJ)": [-3.4, 0.7, 3.4], "ωB97M-V": [-2.9, 1.1, 3.7], "spread": [3.3, 2.7, 2.1]}, "notes_on_the_results": {"doubts": ["A stretch of its way has no located saddle, and a higher one may lie there.", "The step CH₃O₃S* + H* → MeSO₃H uses up a cell's 1 remaining acidic H, so by itself it can take at most 1 of its 5 molecules, and only thins the layer.", "The layer is crowded, in that its weakest molecule gains 0.5 eV less than a lone one in r²SCAN+rVV10. Any one molecule's loss can relieve that, so a fast loss may only thin the layer."]}}, "loss_by_H₂O": {"equation": "CH₃O₃S* + H₂O → MeSO₃H + OH*", "doubts": ["Some of these results are doubtful; see the notes after them."], "top_eV": {"r²SCAN+rVV10": 0.3, "rev-vdW-DF2": 0.43, "optB88-vdW": 0.39, "HSE06-D3(BJ)": 0.47, "ωB97M-V": 0.37, "spread": "0.17 eV (57%)"}, "the_same_with_the_product_settled_to_a_lower_form_which_the_rates_do_not_use_eV": {"r²SCAN+rVV10": 0.24, "rev-vdW-DF2": 0.18, "optB88-vdW": 0.31, "HSE06-D3(BJ)": 0.3, "ωB97M-V": 0.31, "spread": "0.13 eV (54%)"}, "vibrations": "calculated", "notes_on_the_results": {"doubts": ["The layer is crowded, in that its weakest molecule gains 0.5 eV less than a lone one in r²SCAN+rVV10. Any one molecule's loss can relieve that, so a fast loss may only thin the layer."]}}}}, "precursor_on_a_full_layer": {"Cu(111)": {"cell": "1.48 nm², with 172 atoms in the slab and its layer, 2×2 k-points and a cutoff of 540 eV", "not_searched": ["The clean face's reaction HfCp(NMe₂)₃ → Hf(NMe₂)₃* + C₅H₅* wasn't searched here."], "whole_molecule": {"held_by": "no bond or hydrogen bond, going by distances", "shortest_distances_Å": {"its H to an inhibitor's O": 2.45}, "height_of_its_Hf_above_the_undisturbed_layer's_highest_heavy_atom_Å": 3.8, "bader_charge_of_the_bound_molecule_e": 0.03, "binding_energy_eV": {"r²SCAN+rVV10": -0.74, "rev-vdW-DF2": -0.63, "optB88-vdW": -0.93, "spread": "0.30 eV (41%)"}, "vibrations": "estimated", "desorption": {"log10_rate_constant_per_second": {"r²SCAN+rVV10": [11.6, "at once", "at once"], "rev-vdW-DF2": [12.9, "at once", "at once"], "optB88-vdW": [9.3, 11.2, 12.5], "spread": [3.6, null, null]}}}, "fastest_reaction_by_r²SCAN+rVV10_at_250_C": {"equation": "HfCp(NMe₂)₃ → C₁₁H₂₂HfN₃* + H*, by C–H scission", "doubts": ["Some of these results are doubtful; see the notes after them."], "sort": "scission of one of its C–H bonds", "lengths_at_its_top_Å": {"C–H, parting": 1.5}, "barrier_eV": {"r²SCAN+rVV10": 1.79, "rev-vdW-DF2": 2.0, "optB88-vdW": 1.87, "spread": "0.21 eV (12%)"}, "top_eV": {"r²SCAN+rVV10": 1.05, "rev-vdW-DF2": 1.37, "optB88-vdW": 0.93, "spread": "0.44 eV (42%)"}, "reaction_energy_eV": {"r²SCAN+rVV10": -0.08, "rev-vdW-DF2": 0.24, "optB88-vdW": -0.21, "spread": "0.45 eV"}, "vibrations": "estimated", "log10_prefactor_per_second_at_250_C": 12.2, "notes_on_the_results": {"doubts": ["By r²SCAN+rVV10 at 250 °C its H could return within a second, so its rate holds only if that H is carried off.", "Its saddle wasn't followed down to the reactants and the products.", "The search met a form of the layer that lies 0.16 eV below the one that it was given, and its energies count from that.", "The search moved inhibitors by up to 2.6 Å across the face, and the energies include that. No barrier to those moves was calculated, so the layer may block more than this shows."]}}, "log10_rate_of_the_fastest_reaction_per_site_per_second": {"r²SCAN+rVV10": [-14.9, -12.6, -11.1], "rev-vdW-DF2": [-18.6, -15.7, -13.6], "optB88-vdW": [-13.4, -11.5, -10.1], "spread": [5.2, 4.2, 3.5]}, "other_reactions": [{"equation": "HfCp(NMe₂)₃ → Hf(C₅H₅)(NMe₂)₂* + NMe₂*", "doubts": ["Some of these results are doubtful; see the notes after them."], "r²SCAN+rVV10": {"reaction_energy_eV": 0.58}, "notes_on_the_results": {"doubts": ["At 250 °C its product mostly falls back.", "Its saddle wasn't followed down to the reactants and the products.", "The search met a form of the layer that lies 0.16 eV below the one that it was given, and its energies count from that.", "The search moved inhibitors by up to 3.3 Å across the face, and the energies include that. No barrier to those moves was calculated, so the layer may block more than this shows.", "The search drew one of the face's own Cu atoms 2.1 Å up, and the energies include that. No barrier to that was calculated.", "The search drew one of the face's own Cu atoms 2.0 Å up in the products, and the energies include that. No barrier to that was calculated.", "Other bonds changed too, or an inhibitor was pushed up, and the energies include that."]}}], "notes_on_the_results": {"doubts": ["The search met a form of the layer that lies 0.16 eV below the one that it was given, and its energies count from that."]}}, "SiO₂": {"note": "These take the layer as given, though r²SCAN+rVV10 doesn't show it to stay at 250 or 350 °C.", "cell": "1.45 nm², with 131 atoms in the slab and its layer, 1×1 k-points and a cutoff of 540 eV", "not_searched": ["The clean face's reaction O–H* + HfCp(NMe₂)₃ → O–Hf(NMe₂)₃* + CpH wasn't searched here."], "whole_molecule": {"held_by": "no bond or hydrogen bond, going by distances", "shortest_distances_Å": {"its N to an inhibitor's H": 2.43}, "height_of_its_Hf_above_the_undisturbed_layer's_highest_heavy_atom_Å": 2.2, "bader_charge_of_the_bound_molecule_e": 0.04, "binding_energy_eV": {"r²SCAN+rVV10": -0.74, "rev-vdW-DF2": -0.68, "optB88-vdW": -0.99, "HSE06-D3(BJ)": -0.84, "ωB97M-V": -0.85, "spread": "0.31 eV (42%)"}, "vibrations": "estimated", "desorption": {"log10_rate_constant_per_second": {"r²SCAN+rVV10": [11.6, "at once", "at once"], "rev-vdW-DF2": [12.4, "at once", "at once"], "optB88-vdW": [8.6, 10.7, 12.0], "HSE06-D3(BJ)": [10.4, 12.1, "at once"], "ωB97M-V": [10.4, 12.0, "at once"], "spread": [3.8, null, null]}}}, "fastest_reaction_by_r²SCAN+rVV10_at_250_C": {"equation": "[CH₃O₃S]* + HfCp(NMe₂)₃ → NMe₂* + [CH₃O₃S]Hf(C₅H₅)(NMe₂)₂, where the inhibitor's group is in square brackets", "doubts": ["Some of these results are doubtful; see the notes after them."], "sort": "an attack at the O that anchors the inhibitor, with a ligand going to the face's Si", "lengths_at_its_top_Å": {"Hf–N, parting": 2.23, "O–Si, parting": 1.69, "Hf–O, forming": 3.77, "N–Si, forming": 2.94}, "barrier_eV": {"r²SCAN+rVV10": 1.24, "rev-vdW-DF2": 1.43, "optB88-vdW": 1.29, "HSE06-D3(BJ)": 1.41, "ωB97M-V": 1.13, "spread": "0.30 eV (24%)"}, "top_eV": {"r²SCAN+rVV10": 0.5, "rev-vdW-DF2": 0.75, "optB88-vdW": 0.3, "HSE06-D3(BJ)": 0.57, "ωB97M-V": 0.28, "spread": "0.47 eV (94%)"}, "reaction_energy_with_the_by_product_in_the_gas_eV": {"r²SCAN+rVV10": -0.83, "rev-vdW-DF2": -0.82, "optB88-vdW": -0.81, "HSE06-D3(BJ)": -0.78, "ωB97M-V": -0.86, "spread": "0.08 eV (10%)"}, "vibrations": "estimated", "log10_prefactor_per_second_at_250_C": 11.1, "notes_on_the_results": {"doubts": ["Its saddle wasn't followed down to the reactants and the products.", "Its saddle is so flat that the precursor's and the reacting atoms' vibrations show no unstable mode, so it may be only a shoulder.", "The surface without what leaves was built afresh from the undisturbed layer, which gave a lower form than the search's own. No path to that form was searched."]}}, "log10_rate_of_the_fastest_reaction_per_site_per_second": {"r²SCAN+rVV10": [-11.6, -10.2, -9.2], "rev-vdW-DF2": [-14.6, -12.7, -11.3], "optB88-vdW": [-9.2, -8.3, -7.6], "HSE06-D3(BJ)": [-12.4, -10.9, -9.8], "ωB97M-V": [-9.1, -8.1, -7.5], "spread": [5.5, 4.6, 3.8]}}}, "precursor_on_a_layer_with_one_molecule_missing": {"Cu(111)": {"cell": "1.48 nm², with 164 atoms in the slab and its layer, 2×2 k-points and a cutoff of 540 eV", "not_searched": ["The clean face's reaction HfCp(NMe₂)₃ → Hf(NMe₂)₃* + C₅H₅* wasn't searched here."], "whole_molecule": {"held_by": "no bond or hydrogen bond, going by distances", "shortest_distances_Å": {"its H to an inhibitor's O": 2.33}, "height_of_its_Hf_above_the_undisturbed_layer's_highest_heavy_atom_Å": 3.1, "bader_charge_of_the_bound_molecule_e": 0.08, "binding_energy_eV": {"r²SCAN+rVV10": -0.86, "rev-vdW-DF2": -0.72, "optB88-vdW": -1.06, "spread": "0.34 eV (40%)"}, "vibrations": "estimated", "desorption": {"log10_prefactor_per_second_at_250_C": 19.1, "log10_rate_constant_per_second": {"r²SCAN+rVV10": [10.2, 11.9, 13.1], "rev-vdW-DF2": [11.8, "at once", "at once"], "optB88-vdW": [7.9, 10.0, 11.5], "spread": [3.9, null, null]}}}, "fastest_reaction_by_r²SCAN+rVV10_at_250_C": {"equation": "HfCp(NMe₂)₃ → C₁₁H₂₂HfN₃* + H*, by C–H scission", "doubts": ["Some of these results are doubtful; see the notes after them."], "sort": "scission of one of its C–H bonds", "lengths_at_its_top_Å": {"C–H, parting": 1.53}, "barrier_eV": {"r²SCAN+rVV10": 0.66, "rev-vdW-DF2": 0.78, "optB88-vdW": 0.72, "spread": "0.12 eV (18%)"}, "top_eV": {"r²SCAN+rVV10": -0.2, "rev-vdW-DF2": 0.05, "optB88-vdW": -0.34, "spread": "0.39 eV (195%)"}, "vibrations": "estimated", "log10_prefactor_per_second_at_250_C": 10.4, "notes_on_the_results": {"doubts": ["By r²SCAN+rVV10 at 250 °C its H could return within a second, so its rate holds only if that H is carried off.", "Its saddle wasn't followed down to the reactants and the products.", "The search met a form of the layer that lies 0.38 eV below the one that it was given, and its energies count from that.", "The search moved inhibitors by up to 2.4 Å across the face, and the energies include that. No barrier to those moves was calculated, so the layer may block more than this shows."]}}, "log10_rate_of_the_fastest_reaction_per_site_per_second": {"r²SCAN+rVV10": [-2.1, -2.6, -3.0], "rev-vdW-DF2": [-5.0, -5.0, -5.0], "optB88-vdW": [-0.4, -1.2, -1.8], "spread": [4.6, 3.8, 3.2]}, "other_reactions": [{"equation": "HfCp(NMe₂)₃ → Hf(C₅H₅)(NMe₂)₂* + NMe₂*", "doubts": ["Some of these results are doubtful; see the notes after them."], "notes_on_the_results": {"doubts": ["At 250 °C its product mostly falls back.", "Its saddle wasn't followed down to the reactants and the products.", "The search met a form of the layer that lies 0.38 eV below the one that it was given, and its energies count from that.", "The search moved inhibitors by up to 3.9 Å across the face, and the energies include that. No barrier to those moves was calculated, so the layer may block more than this shows."]}}, {"equation": "[CH₃O₃S]* + HfCp(NMe₂)₃ → NMe₂* + [CH₃O₃S]Hf(C₅H₅)(NMe₂)₂*, where the inhibitor's group is in square brackets", "doubts": ["Some of these results are doubtful; see the notes after them."], "notes_on_the_results": {"doubts": ["Its saddle wasn't followed down to the reactants and the products.", "The search met a form of the layer that lies 0.38 eV below the one that it was given, and its energies count from that."]}}], "notes_on_the_results": {"doubts": ["The search met a form of the layer that lies 0.38 eV below the one that it was given, and its energies count from that."]}}, "SiO₂": {"note": "These take the layer as given, though r²SCAN+rVV10 doesn't show it to stay at 250 or 350 °C.", "cell": "1.45 nm², with 125 atoms in the slab and its layer, 1×1 k-points and a cutoff of 540 eV", "not_searched": ["The clean face's reaction O–H* + HfCp(NMe₂)₃ → O–Hf(NMe₂)₃* + CpH wasn't searched here."], "whole_molecule": {"held_by": "no bond or hydrogen bond, going by distances", "shortest_distances_Å": {"its H to an inhibitor's O": 2.45}, "height_of_its_Hf_above_the_undisturbed_layer's_highest_heavy_atom_Å": 1.6, "bader_charge_of_the_bound_molecule_e": 0.03, "binding_energy_eV": {"r²SCAN+rVV10": -0.76, "rev-vdW-DF2": -0.69, "optB88-vdW": -1.05, "HSE06-D3(BJ)": -0.87, "ωB97M-V": -0.81, "spread": "0.36 eV (47%)"}, "vibrations": "estimated", "desorption": {"log10_prefactor_per_second_at_250_C": 19.1, "log10_rate_constant_per_second": {"r²SCAN+rVV10": [11.4, 12.9, "at once"], "rev-vdW-DF2": [12.2, "at once", "at once"], "optB88-vdW": [8.0, 10.1, 11.6], "HSE06-D3(BJ)": [10.1, 11.8, 13.0], "ωB97M-V": [10.8, 12.4, "at once"], "spread": [4.2, null, null]}}}, "fastest_reaction_by_r²SCAN+rVV10_at_250_C": {"equation": "O–H* + HfCp(NMe₂)₃ → O–Hf(C₅H₅)(NMe₂)₂* + HNMe₂", "doubts": ["Some of these results are doubtful; see the notes after them."], "sort": "exchange of its NMe₂ with the face's O–H", "lengths_at_its_top_Å": {"O–H, parting": 2.15, "H–N, forming": 1.02, "Hf–O, forming": 3.01}, "barrier_eV": {"r²SCAN+rVV10": 0.41, "rev-vdW-DF2": 0.55, "optB88-vdW": 0.38, "HSE06-D3(BJ)": 0.59, "ωB97M-V": 0.24, "spread": "0.35 eV (85%)"}, "top_eV": {"r²SCAN+rVV10": -0.35, "rev-vdW-DF2": -0.14, "optB88-vdW": -0.66, "HSE06-D3(BJ)": -0.28, "ωB97M-V": -0.57, "spread": "0.52 eV (149%)"}, "reaction_energy_with_the_by_product_in_the_gas_eV": {"r²SCAN+rVV10": -0.58, "rev-vdW-DF2": -0.39, "optB88-vdW": -0.8, "HSE06-D3(BJ)": -0.63, "ωB97M-V": -0.75, "spread": "0.41 eV (71%)"}, "desorption_barrier_of_the_by_product_eV": "The products lie under 0.1 eV higher apart than where the path ended, which may be a strained state.", "vibrations": "calculated and estimated", "log10_prefactor_per_second_at_250_C": 9.3, "notes_on_the_results": {"doubts": ["Its saddle wasn't followed down to the reactants and the products."]}}, "log10_rate_of_the_fastest_reaction_per_site_per_second": {"r²SCAN+rVV10": [-4.2, -4.5, -4.8], "rev-vdW-DF2": [-6.7, -6.5, -6.4], "optB88-vdW": [-0.5, -1.5, -2.2], "HSE06-D3(BJ)": [-5.0, -5.2, -5.3], "ωB97M-V": [-1.5, -2.4, -3.0], "spread": [6.2, 5.0, 4.2]}, "other_reactions": [{"equation": "[CH₃O₃S]* + HfCp(NMe₂)₃ → NMe₂* + [CH₃O₃S]Hf(C₅H₅)(NMe₂)₂, where the inhibitor's group is in square brackets", "doubts": ["Some of these results are doubtful; see the notes after them."], "r²SCAN+rVV10": {"reaction_energy_with_the_by_product_in_the_gas_eV": -0.95}, "notes_on_the_results": {"doubts": ["Its product is a lower form that another search met, perhaps at another place, and no path to that form was searched."]}}]}}, "comparison": {"about": "These are calculated steps on ideal slabs, and no forecast of whether or where a film grows, even where the methods agree. A rule that we built on such steps called 22 of 50 published cases of selective deposition rightly (44%), where always saying “no selectivity” gets 25. What follows comes from the same states as the rates above. The precursor's uptake is how often an empty site gains it for at least a second. Where the bound molecule stays that long, every collision is assumed to count, less any that a calculated saddle before that state turns back. Otherwise it's the collisions times the chance of its likeliest reaction that leaves its central atom there. It has a range where a product can fall back or carry that atom off, or where the whole molecule, if it ignored its neighbours, would fill most sites but leaves within a second, as the further step that uses that state up takes a second or no time. Where r²SCAN+rVV10 has a by-product leave within that second, its calculated exit is the further step, and gives no range. By our own criterion the inhibitor stays where a lone molecule takes the layer's form within 100 s at 100 Pa, and then can't return to the gas within a second. A form that loses an H to a metal, or an acidic one to a bare metallic nitride's N or a metal's adsorbed O (whose hop to the metal is assumed), stays instead unless it's over 0.2 eV uphill in free energy, with that H adsorbed or gone as H₂ at 0.1 Pa, and always where we lack the H's energy. The layer is then taken to be complete, unless heat removes one of its molecules, or takes one over the top of a scission on a metal (other than a β hydrogen's), within a second, which may only thin it, and the precursor then has no rate. Nor has it where a form that wouldn't last crosses such a top, or loses one of two fragments other than H, sooner than it returns to the gas. Otherwise, where no form stays the surface is taken to be clean, though a few molecules may still break there, and where only another form does, whose layer wasn't calculated, the precursor has no rate. A layer is full by our own cut-off on what a further molecule gains, and a missing molecule's site is as it was before the inhibitor came. Further bonds, cross-links and reactions of a molecule's leftover ligands are left out, and only a few sorts of loss were searched. A form that has given off a by-product is assumed not to return, though on a hydroxylated oxide it might, by taking a neighbouring OH's proton.", "the_inhibitor's_fate": {"Cu(111)": {"note": "These leave out a possible way of decomposing, which wasn't searched.", "r²SCAN+rVV10": ["stays", "stays", "stays"], "rev-vdW-DF2": ["stays but may not fill its layer", "stays but may not fill its layer", "thins or decomposes"], "optB88-vdW": ["stays", "stays", "thins or decomposes"]}, "SiO₂": {"r²SCAN+rVV10": ["stays", "is thinned by heat", "is thinned by heat"], "rev-vdW-DF2": ["stays", "is thinned by heat", "is thinned by heat"], "optB88-vdW": ["stays", "is thinned by heat", "is thinned by heat"], "HSE06-D3(BJ)": ["stays", "is thinned by heat", "is thinned by heat"], "ωB97M-V": ["stays", "is thinned by heat", "is thinned by heat"]}}, "log10_of_the_precursor's_uptake_on_Cu(111)_over_that_on_SiO₂": {"without the inhibitor": {"r²SCAN+rVV10": [0.0, -0.1, -0.8], "rev-vdW-DF2": [-1.6, -2.5, -3.1], "optB88-vdW": [-0.1, -0.8, -1.6], "spread": [1.6, 2.4, 2.3]}}, "at_250_C": {"the inhibitor": "By r²SCAN+rVV10, on Cu(111) the inhibitor stays, and on SiO₂ it is thinned by heat. On Cu(111) the layer's form lasts only if the H that it loses is carried off. On Cu(111) H₂O removes a better-held molecule of the layer in about 10^1 s (CH₃O₃S* + H₂O → MeSO₃H + OH*, +0.8 eV), which may only thin it, as it's crowded. What that leaves can differ from the calculated gap. On Cu(111) the layer may decompose far sooner than calculated, by a scission that wasn't searched. On SiO₂ heat removes a better-held molecule of the layer in very roughly 10^-1 s (CH₃O₃S* + H* → MeSO₃H, +1.9 eV), but that uses up the acidic H, and so only thins it. What that leaves can differ from the calculated gap. On SiO₂ H₂O removes a better-held molecule of the layer in about 10^2 s (CH₃O₃S* + H₂O → MeSO₃H + OH*, +0.5 eV). What that leaves can differ from the calculated gap.", "without the inhibitor": "By r²SCAN+rVV10, on Cu(111) the precursor is taken up by reacting (HfCp(NMe₂)₃ → C₁₁H₂₂HfN₃* + H*, by C–H scission), at about 10^4 s⁻¹. On Cu(111) that holds only if the H that it loses doesn't return, which is unlikely unless it reacts further, as the step is uphill in free energy even with that H gone as H₂. On SiO₂ the precursor is taken up by reacting (O–H* + HfCp(NMe₂)₃ → O–Hf(C₅H₅)(NMe₂)₂* + HNMe₂), at about 10^4 s⁻¹. Its calculated uptake is within tenfold on the two by r²SCAN+rVV10 and optB88-vdW, but at least tenfold faster on SiO₂ by rev-vdW-DF2. It's over 1 s⁻¹ on both by all 3 methods."}}}